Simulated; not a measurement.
{"formula": "Na3AsS3", "space_group": "P2_13", "property": "lattice thermal conductivity", "of": {"temperature_K": 300}, "method": {"name": "the phonons' Boltzmann equation with three-phonon, four-phonon and isotope scattering, and wave-like tunnelling between branches, on forces from r²SCAN", "program": "The DFT code, phono3py 4.13 and FourPhonon 1.3, with our own scripts for the force constants", "known_error": "In our test of r²SCAN near 300 K on 7 crystals with such strongly damped phonons, it was typically a factor of 1.4 from the measured value, and mostly too low."}, "notes": ["The conductivity is a mean over directions, for the perfect lattice as it is at 0 K, whether or not that survives to this temperature.", "The force constants were fitted to the forces in 50 randomly displaced supercells, with Born charges found by perturbation theory with r²SCAN.", "The strongest bonds set the cubic forces' share, which says little of a loosely held atom.", "The carriers' medians are weighted by the heat that each mode carries, and that of the free path needn't be the product of the other two. These medians follow whichever modes still carry the heat, so more scattering can raise them.", "Branches are counted from the lowest at each wavevector.", "The phonons' mesh has 125 wavevectors, and a listed mode's share of the heat is that of all its equivalent wavevectors together. The modes nearest Γ also stand for the longer waves that the mesh misses, so their shares, and those of the lowest frequencies, depend on the mesh.", "Tunnelling between branches is in the conductivity, and is left out of the shares of the heat and of the medians.", "Wavevectors q are in the reciprocal axes of the conventional cell.", "The remaining notes are on the crystal's structure and ground state.", "The gap in r²SCAN is typically 20 to 30% too narrow, by our tests."], "caution": "Some of these results are doubtful; see the notes after them.", "values": {"conductivity_W_per_m_K": 0.64, "isotopically_pure_conductivity_W_per_m_K": 0.65, "conductivity_in_100_nm_grains_W_per_m_K": 0.6, "frequency_below_which_heat_is_carried_in_100_nm_grains_cm-1": {"50%": 40, "90%": 111}, "percent_of_heat_by_the_lowest_three_branches_in_100_nm_grains": 76, "lattice_thermal_diffusivity_mm2_per_s": 0.37, "isochoric_heat_capacity_MJ_per_m3_K": 1.74, "heat_carriers": {"median_free_path_nm": 7.4, "median_speed_km_per_s": 2.2, "median_lifetime_ps": 2.9, "percent_of_heat_capacity_that_carries_half_the_heat": 0.61}, "frequency_below_which_heat_is_carried_cm-1": {"50%": 38, "90%": 90}, "percent_of_heat_by_frequency_cm-1": {"0 to 20": 20, "20 to 40": 34, "40 to 60": 29, "60 to 80": 6, "80 to 100": 2, "100 to 120": 1, "120 to 140": 1, "140 to 160": 1, "160 to 180": 2, "over 180": 4}, "percent_of_heat_by_branch": {"1": 24, "2": 32, "3": 24, "4": 4, "5": 3, "6": 1, "7 to 84": 14}, "modes_that_carry_the_most_heat": [{"branch": 2, "at": "q = (1/5, 0, 0)", "equivalent_wavevectors": 6, "frequency_cm-1": 19, "speed_km_per_s": 2.3, "lifetime_ps": 13, "percent_of_heat": 10.3}, {"branch": 3, "at": "q = (1/5, 1/5, 0)", "equivalent_wavevectors": 12, "frequency_cm-1": 44, "speed_km_per_s": 3.5, "lifetime_ps": 3.0, "percent_of_heat": 9.4}, {"branch": 1, "at": "q = (1/5, 0, 0)", "equivalent_wavevectors": 6, "frequency_cm-1": 18, "speed_km_per_s": 2.4, "lifetime_ps": 11, "percent_of_heat": 9.2}, {"branch": 3, "at": "q = (1/5, 0, 0)", "equivalent_wavevectors": 6, "frequency_cm-1": 31, "speed_km_per_s": 3.7, "lifetime_ps": 4.5, "percent_of_heat": 9.0}, {"branch": 2, "at": "q = (1/5, 1/5, 0)", "equivalent_wavevectors": 12, "frequency_cm-1": 26, "speed_km_per_s": 2.3, "lifetime_ps": 6.7, "percent_of_heat": 8.7}, {"branch": 1, "at": "q = (1/5, 1/5, 0)", "equivalent_wavevectors": 12, "frequency_cm-1": 24, "speed_km_per_s": 2.1, "lifetime_ps": 3.5, "percent_of_heat": 3.9}, {"branch": 3, "at": "q = (1/5, 1/5, 1/5)", "equivalent_wavevectors": 8, "frequency_cm-1": 53, "speed_km_per_s": 3.1, "lifetime_ps": 2.4, "percent_of_heat": 3.4}, {"branch": 2, "at": "q = (2/5, 1/5, 1/5)", "equivalent_wavevectors": 24, "frequency_cm-1": 43, "speed_km_per_s": 1.9, "lifetime_ps": 2.3, "percent_of_heat": 3.0}], "heat_capacity_weighted_anharmonic_linewidth_percent_of_frequency": 6.7, "that_linewidth_without_four_phonon_scattering_percent": 3.9, "cubic_forces_at_classical_thermal_displacements_percent_of_harmonic": 25, "four_phonon_percent_of_heat_carrying_phonons_scattering": 13, "tunnelling_percent_of_conductivity": 38}, "structure": {"cell": {"a": 8.533}, "sites": [["Na", "4a", 0.0814, 0.0814, 0.0814], ["Na", "4a", 0.3115, 0.3115, 0.3115], ["Na", "4a", 0.8183, 0.8183, 0.8183], ["As", "4a", 0.5278, 0.5278, 0.5278], ["S", "12b", 0.0016, 0.2245, 0.3948]], "relaxed_in": "r²SCAN", "starting_structure": "a measured one from the Crystallography Open Database"}, "ground_state": {"method": "r²SCAN", "program": "dft", "energy_above_hull_meV_per_atom": 0, "magnetic_order": "none"}, "notes_on_the_results": {"notes": ["The conductivity would be 11% higher without four-phonon scattering, and unchanged in the relaxation-time approximation.", "Our own correction for the longest sound waves, which phono3py's mesh samples poorly, gives 13% of the conductivity.", "The grains' walls are taken to scatter every phonon. The conductivity in grains includes 0.25 W/(m K) of tunnelling, which was calculated again with the walls' scattering added to the modes' widths.", "Tunnelling isn't calculated again for the mean values without four-phonon scattering and with one isotope of each element, but is held at 0.25 W/(m K).", "By the fitted force constants, the lowest optical mode at Γ is 68 cm⁻¹, with 47% of its kinetic energy on As, 33% on S and 20% on Na; and the lowest mode of the waves that double the cell, at X, is 44 cm⁻¹, moving the atoms mostly across the wavevector, with 39% of its kinetic energy on S, 33% on As and 28% on Na. A mode can be low because its atoms are heavy, so these shares needn't show which atom is held most loosely.", "At 300 K its phonons are strongly damped. Heat then also shifts their frequencies, which is left out, and can change the value by a third or more.", "A separate calculation of its harmonic spectrum, by frozen waves, found no imaginary mode at its own wavevectors.", "The remaining notes are on the crystal's structure and ground state.", "Learned potentials relaxed some other structures of this formula and put them higher, and DFT didn't calculate them, so one may still be lower."]}, "run_times": {"this_property": ["Drawing of randomly displaced supercells: 2 s on 4 vCPUs (AMD EPYC).", "r²SCAN single point, 54 runs: from 8 s (112 atoms, 2 k-points) to 56 s (140 atoms, 2×2×2 k-mesh) on 16 vCPUs (AMD EPYC), summing to 20 min.", "r²SCAN DFPT permittivity and Born charges with their ground state (28 atoms, 32 k-points, further k-points of its own for the field's response): 18 s on 16 vCPUs (AMD EPYC).", "phono3py and FourPhonon, phonon Boltzmann transport with three-phonon scattering and randomly sampled four-phonon processes, after a fit of force constants to given forces (28 atoms, 125 three-phonon q-points): 2.6 min on 16 vCPUs (AMD EPYC).", "Together these used 6.1 vCPU-hours."]}}